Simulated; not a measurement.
{"formula": "MoP2O6(P2O7)", "space_group": "P2_12_12_1", "property": "orbital make-up of the electronic states", "method": {"name": "r²SCAN, with Löwdin's projections of the states", "program": "our DFT code", "known_error": "In our tests on 61 crystals, our DFT code and VASP agreed within 0.05 eV on a centre and 1 point on a share nine times in ten, but another choice of orbitals often changes a share by 10 to 60% of itself, and typically moves a centre by 0.1 eV, or by 0.3 for an early metal's d and 0.7 for a metal's p."}, "notes": ["Our DFT code projects the states on free atoms' orbitals, made orthogonal by Löwdin's method, and our own script averages over energy, so counts and shares are approximate.", "A shell's centre is the mean energy of the middle 80% of its filled states, over all its element's atoms, and its marks are the means around their 10% and 90% points. Its count includes its share of the bonds, so a formally empty shell has one too.", "Energies are from the valence-band top, and states are counted down to −12 eV. A shell may have gaps between its marks, so its centre is a mean and needn't be a level. Weight in a distant band can pull a mark far out, and the centre too.", "The shares of the highest filled and the lowest empty state are means over any states that are degenerate with them. Those within 0.3 eV can differ, since a flatter band nearby can outweigh that state.", "The rest of the states lies in shells that aren't named, such as most elements' outer s, or in no orbital, as between the atoms. Most metals' empty p shells aren't projected on, so their neighbours' counts and shares take in part of that weight.", "The remaining notes are on the crystal's structure and ground state.", "The gap in r²SCAN is typically 20 to 30% too narrow, by our tests."], "caution": "Some of these results are doubtful; see the notes after them.", "values": {"filled_shells": {"Mo 4d": {"electrons_per_atom": 3.4, "centre_eV": -5.63, "lower_mark_eV": -9.1, "upper_mark_eV": -2.1}, "P 3p": {"electrons_per_atom": 1.1, "centre_eV": -5.59, "lower_mark_eV": -10.2, "upper_mark_eV": -0.8}, "O 2p": {"electrons_per_atom": 4.9, "centre_eV": -3.21, "lower_mark_eV": -8.0, "upper_mark_eV": -0.4}}, "shares_within_0.3_eV_of_the_valence_band_top_percent": {"O 2p": 94, "P 3p": 3, "Mo 4d": 1, "the rest": 2}, "shares_within_0.3_eV_of_the_conduction_band_bottom_percent": {"Mo 4d": 59, "O 2p": 34, "P 3p": 2, "the rest": 5}, "shares_of_the_highest_filled_state_percent": {"O 2p": 94, "P 3p": 3, "the rest": 2}, "shares_of_the_lowest_empty_state_percent": {"Mo 4d": 59, "O 2p": 32, "P 3p": 3, "the rest": 6}}, "structure": {"cell": {"a": 7.056, "b": 8.157, "c": 16.426}, "sites": [["Mo", "4a", 0.2434, 0.2427, 0.271], ["P", "4a", 0.0689, 0.6128, 0.0812], ["P", "4a", 0.0842, 0.1685, 0.5839], ["P", "4a", 0.1111, 0.1167, 0.8398], ["P", "4a", 0.1155, 0.6026, 0.3409], ["O", "4a", 0.0074, 0.7113, 0.002], ["O", "4a", 0.0549, 0.1946, 0.3512], ["O", "4a", 0.0593, 0.4356, 0.0801], ["O", "4a", 0.0815, 0.6878, 0.6933], ["O", "4a", 0.0781, 0.1762, 0.1897], ["O", "4a", 0.0801, 0.7081, 0.8562], ["O", "4a", 0.116, 0.0693, 0.9246], ["O", "4a", 0.1356, 0.5519, 0.4248], ["O", "4a", 0.1524, 0.464, 0.276], ["O", "4a", 0.1698, 0.0083, 0.5933], ["O", "4a", 0.16, 0.9763, 0.7775], ["O", "4a", 0.2224, 0.3208, 0.5976], ["O", "4a", 0.2469, 0.2581, 0.8079]], "relaxed_in": "r²SCAN", "starting_structure": "a calculated one from the Alexandria database"}, "ground_state": {"method": "r²SCAN", "program": "our DFT code", "energy_above_hull_meV_per_atom": 93, "magnetic_order": "none"}, "notes_on_the_results": {"notes": ["What a shell has below the lowest energy that is counted, as in the 2s bands of N, O and F, is left out, so its count can be short. That limit may run through a band here, so the marks and centres of P 3p may depend on it.", "The remaining notes are on the crystal's structure and ground state.", "Another structure of this formula, one from the Materials Project in space group P-1, lies 6 meV per atom below the crystal."]}, "run_times": {"this_property": ["Our DFT code, r²SCAN single point with density of states (72 atoms, 36 k-points, 224-point k-mesh for the density of states): 14 min on 16 vCPUs (Intel Xeon)."]}}